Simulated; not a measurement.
{"property": "core-level binding energies and their shifts (XPS)", "surface": "bare C54-TiSi₂(001)", "species": "SiMe3(OMe) (methoxytrimethylsilane), adsorbed whole. Its O is bonded to 1 Ti of the surface. Within the slab 2 Si–Si and 2 Si–Ti bonds opened and 1 Si–Ti and 1 Si–Si bonds formed.", "structure_from": "r²SCAN+rVV10 in our DFT code relaxed it, after a search with a learned potential. It's the lowest structure found in which the adsorbate stays whole, but the search also met a lower product of a reaction. In that functional it lies at -1.18 eV from the clean slab and the free adsorbate.", "series": ["Core levels after adsorption of trimethylsilyl compounds, Me3SiX, on bare C54-TiSi₂(001), changing the group X", "Core levels after adsorption of SiMe3(OMe) on bare silicides and aluminides, changing the compound"], "slab": "The slab was cut from the bulk crystal, with 4 atomic layers. The lowest 2 are held at the bulk's places. Here its cell has 32 Ti, 65 Si, 4 C, 12 H and O in all, on 1.57 nm², which makes 0.64 of the added species per nm². This four-layer slab takes a slight (2×1) distortion, which is calculated and not a measured one. The clean face is metastable, as a rearranged form of a slab of 96 atoms lies about 1.1 eV lower in r²SCAN+rVV10.", "definition": "A binding energy is the energy that takes one electron out of that atom's core shell, with the other electrons relaxed and the nuclei held, as in the main line of an X-ray photoelectron spectrum (XPS). It counts from the Fermi level. For a shift from a gas, the clean face's work function is added. A shift is this line less the other, so that a positive one is a higher binding energy. Its initial-state part is the change in the depth of the shell's Kohn–Sham level without a hole, and its final-state part is the rest, which is negative where the hole is better screened. Satellites, multiplets and vibrations are left out.", "method": "Plane-wave PAW DFT in VASP 6.6.1, in r²SCAN, RPBE and PBEsol, all on that one structure, with a cutoff of 450 eV, real-space projectors, Gaussian smearing of 0.15 eV, a Γ-centred 3×3 mesh, and the Coulomb kernel cut off across the vacuum. The PAW files are Ti_sv, Si_GW, C, H and O. Each energy is the difference of two self-consistent total energies, with and without the hole (ΔSCF). The hole is spherical and has no spin, and the rest of the core is frozen. The runs have no spin. The electron goes to the Fermi level. Our own classical correction, for a charge and its mirror image with the calculated dipole, takes out the repulsion of the hole's periodic images. Charges are Bader's, from critic2, and count the hole's own. They're only a rough guide to a shift, since a hole makes its atom's basin swell, and the border between two atoms of one element moves easily. So a species' gain of Bader electrons overstates what the hole draws from the slab, most of all where its atom is bonded to the surface. A bond here is a distance within about 0.4 Å of the sum of two covalent radii.", "scale": "The calculation gives only differences, so each functional is made to match one measured line of each element, which no shift depends on: Si 2p3/2 at 107.1 eV in SiH4 gas (our estimate from the 107.3 eV that Ozaki et al., 2016 give for Si 2p, which we take for the doublet's centre); O 1s at 539.9 eV in H2O gas (as given by Ozaki et al., 2016); C 1s at 290.84 eV in CH4 gas (as given by Wang and Chong, 2025); Ti 2p3/2 at 453.8 eV from the Fermi level in titanium (as given by the X-Ray Data Booklet).", "known_errors": "Our lab check was on faces of metals, clean and with atoms or small molecules. r²SCAN missed 19 measured shifts of the substrate's own top atoms by 0.07 eV on average, or 20% of their mean size (RPBE by 0.06 eV and PBEsol by 0.06 eV), and by 0.1 at most, and had the right sign in 15 of the 15 of 0.2 eV or more. It missed 34 binding energies by 0.20 eV on average, or 0.05% (RPBE by 0.26 eV and PBEsol by 0.27 eV), and by 0.7 at most. In a change of those from one species or surface to another it missed by 0.29 eV, or 23% of the changes' mean size. That met our own marks. It had no case like this one, with such a species on this sort of substrate, so these values' errors may be larger. The scale of Ti is set in a metallic crystal, and carries over to other materials less well. On such scales r²SCAN's binding energies of gases were off from measurements by -0.1 to +0.1 eV for Sn, -1.2 to -0.3 eV for Ti, -1.1 to -0.3 eV for Cr, +0.3 to +0.4 eV for Fe and +0.2 to +0.9 eV for Co (at most 0.3%), and no other element was tested. A distance between such a line and another element's has that error too, and shifts between like compounds should be surer. On the molecules by which we chose the PAW files, r²SCAN's shifts differed on average from those of all-electron PySCF, whose whole core relaxes, by 0.18 eV for Si (7%; 6 molecules; 0.11 eV in the final-state part alone), 0.03 eV for O (2%; 8 molecules; 0.05 eV in the final-state part alone), 0.05 eV for C (1%; 10 molecules; 0.03 eV in the final-state part alone) and 0.09 eV for Ti (3%; 3 molecules; 0.10 eV in the final-state part alone). In tests on Al, Cu or Ru, a line moved by 0.02 eV on average and 0.07 at most with the holes twice as far apart, at the same coverage (6 holes, in PBEsol); by 0.01 eV on average and 0.02 at most with a finer k-mesh (6 holes, in PBEsol); by 0.04 eV on average and 0.14 at most with a cutoff of 600 eV and exact projectors (6 holes, in r²SCAN). At the top of a tall species the holes' distance moved one by 0.11 eV. No thicker slab of a metal was tested. No shift of a surface species from a free molecule was checked against measurements, and such a one also has the error of the face's vacuum level. The lines are for this coverage, and include the field of the species in the other cells. In three PBEsol tests outside metals, a quarter of the coverage moved a line by 0.14 to 0.37 eV, or 14 to 27% of the species' change to the vacuum level. A line also depends on its structure: bonds 0.02 Å shorter moved one molecule's Hf 4f by 0.22 eV.", "substrate": {"about": "Its own lines are of a hole in a supercell of 108 atoms of the bulk crystal, at the slab's calculated lattice. The scales' crystals have lattices of their own, so even a pure metal's line can differ a little from the one that sets its scale.", "binding_energy_eV": {"Ti 2p3/2": {"r²SCAN": 453.35, "RPBE": 453.39, "PBEsol": 453.36}, "Si 2p3/2": {"r²SCAN": 98.97, "RPBE": 99.08, "PBEsol": 99.16}}, "clean_face's_work_function_eV": {"r²SCAN": 3.76, "RPBE": 3.66, "PBEsol": 3.84}, "work_function_with_the_species_in_r²SCAN_eV": 3.12}, "lines": [{"line": "Si 2p3/2", "atom": "Si1", "which_is": "Si in SiMe3(OMe), bonded to O and 3 C", "atoms_like_it_with_itself": 1, "bond_lengths_ang": {"O": [1.72], "C": [1.86, 1.86, 1.86]}, "height_over_the_clean_face's_outermost_heavy_atom_ang": 3.5, "doubt": "With a hole in every cell the work function is under 2 eV, so the species probably draws too many electrons. In one such test, putting the holes twice as far apart cut those by 30%, and the line by 0.11 eV.", "binding_energy_eV": {"r²SCAN": 102.32, "RPBE": 102.23, "PBEsol": 102.16}, "shifts": [{"from": "the substrate's own line", "eV": {"r²SCAN": 3.35, "RPBE": 3.15, "PBEsol": 3.01}, "initial-state_part_in_r²SCAN_eV": 1.26, "final-state_part_in_r²SCAN_eV": 2.09}, {"from": "free SiMe3(OMe)'s Si bonded to O and 3 C", "eV": {"r²SCAN": -0.24, "RPBE": -0.34, "PBEsol": -0.3}, "initial-state_part_in_r²SCAN_eV": 1.36, "final-state_part_in_r²SCAN_eV": -1.6}], "in_r²SCAN": {"bader_charge_without_and_with_the_hole_e": [2.88, 2.13], "species'_gain_of_bader_electrons_with_the_hole": 0.35, "correction_for_the_hole's_images_already_included_eV": -0.1}}, {"line": "O 1s", "atom": "O2", "which_is": "O in SiMe3(OMe), bonded to C and Si, and to Ti of the surface", "atoms_like_it_with_itself": 1, "bond_lengths_ang": {"C": [1.46], "Si": [1.72], "surface Ti": [2.16]}, "height_over_the_clean_face's_outermost_heavy_atom_ang": 2.3, "binding_energy_eV": {"r²SCAN": 533.66, "RPBE": 533.53, "PBEsol": 533.63}, "shifts": [{"from": "free SiMe3(OMe)'s O bonded to C and Si", "eV": {"r²SCAN": -0.16, "RPBE": -0.3, "PBEsol": -0.2}, "initial-state_part_in_r²SCAN_eV": 2.16, "final-state_part_in_r²SCAN_eV": -2.32}], "in_r²SCAN": {"bader_charge_without_and_with_the_hole_e": [-1.38, -0.83], "species'_gain_of_bader_electrons_with_the_hole": 0.31, "correction_for_the_hole's_images_already_included_eV": -0.04}}, {"line": "C 1s", "atom": "C3", "which_is": "C in SiMe3(OMe), bonded to 3 H and O", "atoms_like_it_with_itself": 1, "bond_lengths_ang": {"H": [1.09, 1.09, 1.09], "O": [1.46]}, "height_over_the_clean_face's_outermost_heavy_atom_ang": 2.7, "binding_energy_eV": {"r²SCAN": 287.1, "RPBE": 286.96, "PBEsol": 286.91}, "shifts": [{"from": "free SiMe3(OMe)'s C bonded to 3 H and O", "eV": {"r²SCAN": -1.28, "RPBE": -1.4, "PBEsol": -1.32}, "initial-state_part_in_r²SCAN_eV": 1.08, "final-state_part_in_r²SCAN_eV": -2.36}], "in_r²SCAN": {"bader_charge_without_and_with_the_hole_e": [0.39, -0.66], "species'_gain_of_bader_electrons_with_the_hole": 0.43, "correction_for_the_hole's_images_already_included_eV": -0.03}}, {"line": "C 1s", "atom": "C4", "which_is": "C in SiMe3(OMe), bonded to 3 H and Si", "atoms_like_it_with_itself": 3, "bond_lengths_ang": {"H": [1.09, 1.09, 1.1], "Si": [1.86]}, "height_over_the_clean_face's_outermost_heavy_atom_ang": 3.2, "doubt": "With a hole in every cell the work function is under 2 eV, so the species probably draws too many electrons. In one such test, putting the holes twice as far apart cut those by 30%, and the line by 0.11 eV.", "binding_energy_eV": {"r²SCAN": 284.95, "RPBE": 284.94, "PBEsol": 284.89}, "shifts": [{"from": "free SiMe3(OMe)'s C bonded to 3 H and Si", "eV": {"r²SCAN": -1.1, "RPBE": -1.18, "PBEsol": -1.13}, "initial-state_part_in_r²SCAN_eV": 0.91, "final-state_part_in_r²SCAN_eV": -2.01}], "in_r²SCAN": {"bader_charge_without_and_with_the_hole_e": [-0.76, -1.46], "species'_gain_of_bader_electrons_with_the_hole": 0.3, "range_of_the_like_atoms'_initial-state_shifts_from_this_one_eV": [-0.03, 0.08], "correction_for_the_hole's_images_already_included_eV": -0.07}}, {"line": "Ti 2p3/2", "atom": "Ti5", "which_is": "surface Ti bonded to 7 Si, and to O of the species", "atoms_like_it_with_itself": 1, "bond_lengths_ang": {"Si": "2.55 to 2.97", "species O": [2.16]}, "height_over_the_clean_face's_outermost_heavy_atom_ang": 0.1, "binding_energy_eV": {"r²SCAN": 454.1, "RPBE": 454.07, "PBEsol": 454.05}, "shifts": [{"from": "the substrate's own line", "eV": {"r²SCAN": 0.74, "RPBE": 0.68, "PBEsol": 0.69}, "initial-state_part_in_r²SCAN_eV": 1.13, "final-state_part_in_r²SCAN_eV": -0.39}], "in_r²SCAN": {"bader_charge_without_and_with_the_hole_e": [1.33, 0.94], "correction_for_the_hole's_images_already_included_eV": 0.0}}], "agreement_of_the_functionals": {"shifts_whose_sign_they_agree_on": 6, "shifts_whose_sign_they_disagree_on": 0, "their_mean_span": "0.14 eV, or 12% of the shifts' mean size"}, "clean_face's_top_atoms'_binding_energies_in_r²SCAN_eV": ["Si bonded to 2 Si and 4 Ti, 0.1 Å deep: 99.04", "Ti bonded to 8 Si, 0.1 Å deep: 453.74", "Ti bonded to 10 Si, 2.2 Å deep: 453.35", "Ti bonded to 10 Si, 2.1 Å deep: 453.68", "Si bonded to 2 Si and 5 Ti, 2.2 Å deep: 99.11"], "structure": {"about": "In Å, with z along the outward normal. The atoms with lines are numbered, and the rest of the species and the slab's nearest atoms follow.", "cell_ang": [[12.547, 0.0, 0.0], [-1.763, 12.492, 0.0], [0.0, 0.0, 23.0]], "atoms": ["Si1 0.00 0.00 0.00", "O2 -1.14 0.07 -1.29", "C3 -2.52 -0.05 -0.84", "C4 1.55 0.95 -0.39", "Ti5 -0.94 -0.04 -3.44", "H 2.12 1.04 0.54", "H 1.33 1.95 -0.76", "H 2.18 0.43 -1.12", "C -0.79 0.81 1.48", "H -1.66 0.27 1.87", "H -0.05 0.86 2.28", "H -1.10 1.83 1.25", "C 0.35 -1.80 0.31", "H 1.04 -1.92 1.14", "H 0.80 -2.26 -0.58", "H -0.56 -2.36 0.54", "H -2.62 -0.92 -0.19", "H -3.15 -0.19 -1.72", "H -2.82 0.86 -0.32", "Si -2.93 1.45 -4.00", "Si -0.33 -2.55 -3.65", "Si -0.64 -1.31 -5.73", "Si 0.58 2.17 -3.65", "Si -1.42 1.23 -5.78", "Si 1.75 -0.59 -3.69", "Si -2.93 -2.23 -3.67", "Ti 3.47 1.52 -3.70", "Ti 1.17 0.78 -5.73", "Ti -3.36 -0.75 -5.68", "Ti 6.88 -1.68 -3.59", "Ti 2.39 -3.10 -3.62", "Si 4.25 -1.08 -3.58"]}, "run_times": ["the ground state of a slab in VASP, in PBEsol and then RPBE and then r²SCAN (114 atoms): 3,469 s on 16 vCPUs (AMD EPYC).", "a core hole of a slab in VASP, in PBEsol and then RPBE and then r²SCAN, 5 runs (114 atoms): 2,854 to 7,047 s each on 16 vCPUs (AMD EPYC, Intel Xeon)."]}